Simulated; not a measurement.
{"formula": "Zr3Ru4Al", "space_group": "Pmmm", "property": "orbital make-up of the electronic states", "method": {"name": "r²SCAN, with Löwdin's projections of the states", "program": "our DFT code", "known_error": "In our tests on 61 crystals, our DFT code and VASP agreed within 0.05 eV on a centre and 1 point on a share nine times in ten, but another choice of orbitals often changes a share by 10 to 60% of itself, and typically moves a centre by 0.1 eV, or by 0.3 for an early metal's d and 0.7 for a metal's p."}, "notes": ["Our DFT code projects the states on free atoms' orbitals, made orthogonal by Löwdin's method, and our own script averages over energy, so counts and shares are approximate.", "A shell's centre is the mean energy of the middle 80% of its filled states, over all its element's atoms, and its marks are the means around their 10% and 90% points. Its count includes its share of the bonds, so a formally empty shell has one too.", "Energies are from the Fermi level, and states are counted down to −12 eV, or −17 for Zr 4d and Al 3p. A shell may have gaps between its marks, so its centre is a mean and needn't be a level. Weight in a distant band can pull a mark far out, and the centre too.", "Densities of states are of both spins, and are converged to about 5%, except beside narrow peaks and in dips. Those at the Fermi level are averaged over about 0.1 eV, so beside a steep edge they take in its tail.", "The rest of the states lies in shells that aren't named, such as most elements' outer s, or in no orbital, as between the atoms. Most metals' empty p shells aren't projected on, so their neighbours' counts and shares take in part of that weight."], "values": {"filled_shells": {"Zr 4d": {"electrons_per_atom": 2.9, "centre_eV": -2.75, "lower_mark_eV": -4.3, "upper_mark_eV": -0.9}, "Ru 4d": {"electrons_per_atom": 7.4, "centre_eV": -2.38, "lower_mark_eV": -4.0, "upper_mark_eV": -0.9}, "Al 3p": {"electrons_per_atom": 2.1, "centre_eV": -3.23, "lower_mark_eV": -5.4, "upper_mark_eV": -0.9}}, "states_at_the_fermi_level_per_eV_per_atom": 0.28, "mean_states_per_eV_per_atom_in_ranges_from_the_fermi_level": {"−1.5 to 0 eV": 0.86, "−0.3 to 0 eV": 0.37, "0 to 0.3 eV": 0.23, "0 to 1.5 eV": 0.45}, "shares_at_the_fermi_level_percent": {"Ru 4d": 40, "Zr 4d": 25, "Al 3p": 10, "the rest": 25}, "states_at_the_fermi_level_per_eV_per_atom_of_its_element": {"Zr 4d": 0.19, "Ru 4d": 0.22, "Al 3p": 0.21}}, "structure": {"cell": {"a": 3.233, "b": 4.486, "c": 9.017}, "sites": [["Zr", "1a", 0, 0, 0], ["Zr", "2r", 0, 0.5, 0.2635], ["Ru", "1f", 0.5, 0.5, 0], ["Ru", "1h", 0.5, 0.5, 0.5], ["Ru", "2s", 0.5, 0, 0.2564], ["Al", "1c", 0, 0, 0.5]], "relaxed_in": "r²SCAN", "starting_structure": "a calculated one from the Alexandria database"}, "ground_state": {"method": "r²SCAN", "program": "our DFT code", "energy_above_hull_meV_per_atom": 16, "magnetic_order": "none"}, "notes_on_the_results": {"notes": ["Within 1.5 eV of the Fermi level the density of states, per eV and atom and averaged over about 0.1 eV, is highest (1.43) at the lower end of that range. Within 1.5 eV of the Fermi level it is lowest (0.17) at +0.55 eV.", "The remaining notes are on the crystal's structure and ground state.", "The crystal lies 16 meV per atom above another structure of this formula, one built by analogy with a form of Zr₃Ru₄In, in space group R-3m."]}, "run_times": {"this_property": ["Our DFT code, r²SCAN single point with density of states (8 atoms, 352 k-points, 2,400-point k-mesh for the density of states): 21 s on 16 vCPUs (AMD EPYC)."]}}